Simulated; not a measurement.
{"formula": "Y5Te", "space_group": "P4/mmm", "property": "relaxed structure and formation energy", "method": {"name": "r²SCAN", "program": "dft", "known_error": "On alloys and other crystals with few anions or none in our tests, it missed measured formation enthalpies by 0.05 eV per atom and volumes by 1.5% on average. Its competing phases and elements may have used any of our builds. Put on one zero, their energies agreed within 0.13 meV per atom in nine of ten, but about one magnetic run in fifty ended in another state."}, "notes": ["A learned potential took the relaxation's first steps, and DFT finished it. No distortion of lower symmetry was looked for, except any that an order of spins or orbitals brings, so the crystal may be unstable against one.", "The values with spin–orbit coupling rest on a further run, with no atom moved and the spins started along c. All the others leave it out.", "The hull is built from a list of measured and predicted phases of these elements, in the same method. Most of those were relaxed by a learned potential and then loosely by DFT, which in a few left the potential's cell as it was.", "In our tests the cohesive energies of 22 transition metals missed by 0.4 eV per atom on average, and a compound carries its elements' errors in proportion.", "The states at the Fermi level are averaged over about 0.1 eV.", "A label such as Y1 counts that element's sites, in the structure's order.", "The formation energy is relative to hcp Y (ferromagnetic in r²SCAN, unlike the real metal; the moments lower that metal by about 40 meV per Y atom) and trigonal Te.", "Our list of phases has no other structure of this formula, so none was compared.", "r²SCAN can give a metal moments that are too large, or that the real one lacks, and can choose the wrong order."], "structure": {"cell": {"a": 3.887, "c": 12.347}, "sites": [["Y", "1a", 0, 0, 0], ["Y", "2g", 0, 0, 0.3594], ["Y", "2h", 0.5, 0.5, 0.1818], ["Te", "1d", 0.5, 0.5, 0.5]], "relaxed_in": "r²SCAN", "before_relaxation": {"source": "a calculated one from the Alexandria database", "space_group": "P4/mmm", "cell": {"a": 3.834, "c": 12.544}, "sites": [["Y", "1a", 0, 0, 0], ["Y", "2g", 0, 0, 0.3588], ["Y", "2h", 0.5, 0.5, 0.1843], ["Te", "1d", 0.5, 0.5, 0.5]]}}, "values": {"formation_energy_eV_per_atom": -0.419, "energy_above_hull_meV_per_atom": 109, "cohesive_energy_eV_per_atom": 4.23, "band_gap_eV": 0.0, "states_at_fermi_level_per_eV_per_atom": 0.82, "unenhanced_sommerfeld_coefficient_mJ_per_K2_per_mol_of_atoms": 1.94, "density_g_per_cm3": 5.09, "volume_Å3_per_atom": 31.09, "magnetic_order": "antiferromagnetic", "kind_of_order_is_decided_in_this_method": true, "net_moment_μB_per_formula_unit": 0.0, "formation_energy_with_spin_orbit_eV_per_atom": -0.415, "band_gap_with_spin_orbit_eV": 0.0, "states_at_fermi_level_with_spin_orbit_per_eV_per_atom": 0.82, "dimensions_of_bonding": 3, "is_polar": false, "nearest_neighbours_Å": {"Y–Te": 3.25, "Y–Y": 3.47}, "neighbours": {"Y1": "12 Y (8 at 3.55 and 4 at 3.89 Å)", "Y2": "4 Te at 3.25 Å and 9 Y (1 at 3.47, 4 at 3.52 and 4 at 3.89 Å)", "Y3": "12 Y (4 at 3.52, 4 at 3.55 and 4 at 3.89 Å) and 1 Te at 3.93 Å", "Te": "10 Y (8 at 3.25 and 2 at 3.93 Å) [TeY₈ cube]"}, "lowest_mixture_of_other_formulas": [{"formula": "Y8Te3", "space_group": "C2/m", "share_of_atoms": 0.611, "formation_energy_eV_per_atom": -0.863, "structure_is_from": "the Materials Project"}, {"formula": "Y", "share_of_atoms": 0.389}], "energy_above_that_mixture_meV_per_atom": 109}, "notes_on_the_results": {"notes": ["Through its 4 Te, Y2 shares a face with 1 Y, edges with 8 Y, and corners with 16 Y (Y–Te–Y 58 to 180°). Through its 1 Te, Y3 shares corners with 9 Y (Y–Te–Y 58 to 180°)."]}, "run_times": {"relaxation_and_ground_state": ["The learned potential PET-MAD, first guess at the structure, which DFT may not use (6 atoms): 12 s on 4 vCPUs (AMD EPYC).", "r²SCAN single point, 10 runs: from 8 s (6 atoms, 256 k-points, light settings) to 87 s (6 atoms, 486 k-points, spin-polarised) on 4 vCPUs (Intel Xeon), summing to 5.2 min.", "r²SCAN single point, 2 runs (12 atoms, 128 k-points, spin-polarised, light settings): 14 to 17 s each on 16 vCPUs (AMD EPYC).", "r²SCAN relaxation, 2 runs (6 atoms, 196 k-points, spin-polarised, 5 steps): 9 to 17 s each on 16 vCPUs.", "r²SCAN single point, 4 runs (12 atoms, spin-polarised, light settings): from 41 s (147 k-points) to 75 s (128 k-points) on 4 vCPUs (Intel Xeon), summing to 4.1 min.", "r²SCAN single point, 2 runs (12 atoms, 128 k-points, spin-polarised, light settings): 14 to 32 s each on 16 vCPUs (AMD EPYC).", "r²SCAN single point with band energies (6 atoms, 486 k-points, bands at 126 k-points, spin-polarised): 16 s on 16 vCPUs (AMD EPYC).", "r²SCAN single point with density of states (6 atoms, 128 k-points, 1,024-point k-mesh for the density of states, spin-polarised): 20 s on 16 vCPUs (Intel Xeon).", "r²SCAN+SOC single point with density of states (6 atoms, 128 k-points, 1,024-point k-mesh for the density of states): 17 s on 16 vCPUs (AMD EPYC).", "Together these used 80 vCPU-minutes."]}}